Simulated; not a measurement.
{"formula": "SrLaMnTaO6", "space_group": "Pc", "property": "dielectric response", "method": {"name": "r²SCAN+U (U = 1.7 eV on Mn) finite displacements for the vibrations and the Born charges, by forces and Berry phases, and HSE06 perturbation theory for the electronic permittivity, at 0 K, in its magnetic order and averaged over that order's domains", "program": "dft", "known_error": "In our tests of this method on magnetic insulators in which HSE06 gave a value, most of them with a U, the electronic permittivity was typically 5% from the measured one (12 crystals, whose mean errors reached 10%), and the static one typically 7% (15, many measured at room temperature, whose mean errors reached 21%)."}, "notes": ["Perturbation theory here doesn't take r²SCAN with spin, so the electronic permittivity is HSE06's, on the same structure.", "The indices and the reflectance, at normal incidence, hold well below the gap and above the vibrations, and the polarisability is by Clausius and Mossotti's relation. A single permittivity is a mean over directions, and the single index and the reflectance follow from the mean electronic permittivity. The principal indices are listed lowest first, and the birefringence is their spread.", "Tensors have x along a and y in the plane of a and b, and a Born tensor is that of the atom at its site's listed position, with a row for each direction of the field. An element's sites are numbered in the structure's order.", "The listed frequencies are harmonic, at Γ and transverse, with each degenerate set given once. Stability away from Γ wasn't calculated.", "The static permittivity is for a cell that keeps its shape, so it leaves out any part from a piezoelectric strain.", "The values leave out spin–orbit coupling.", "The remaining notes are on the crystal's structure and ground state.", "In our tests on oxides of divalent Mn or Ni, the gap in r²SCAN with a U was mostly too narrow, by up to 1.8 eV.", "r²SCAN+U can choose the wrong magnetic order, or give one to a crystal that really has none."], "structure": {"cell": {"a": 5.681, "b": 5.791, "c": 9.863, "beta": 125.13}, "sites": [["Sr", "2a", 0, 0.2137, 0], ["La", "2a", 0.4795, 0.2973, 0.4973], ["Mn", "2a", 0.2414, 0.2455, 0.7498], ["Ta", "2a", 0.7424, 0.2467, 0.2502], ["O", "2a", 0.0751, 0.0564, 0.2978], ["O", "2a", 0.4303, 0.4508, 0.2131], ["O", "2a", 0.5089, 0.038, 0.7021], ["O", "2a", 0.5799, 0.2793, 0.0124], ["O", "2a", 0.8865, 0.2251, 0.4894], ["O", "2a", 0.9933, 0.48, 0.7975]], "relaxed_in": "r²SCAN+U (U = 1.7 eV on Mn)", "starting_structure": "a calculated one from the Materials Project"}, "values": {"static_permittivity": 27.3, "electronic_permittivity": 4.22, "ionic_permittivity": 23.1, "refractive_index": 2.05, "principal_refractive_indices": [2.043, 2.055, 2.066], "birefringence": 0.023, "reflectance_below_the_gap": 0.119, "electronic_polarisability_Å3_per_formula_unit": 16.4, "static_permittivity_tensor": [[26.6, 0, 0.1], [0, 26.6, 0], [0.1, 0, 28.7]], "electronic_permittivity_tensor": [[4.25, 0, 0.03], [0, 4.22, 0], [0.03, 0, 4.19]], "born_charges_e": [{"site": "Sr", "mean": 2.52, "tensor": [[2.59, 0.13, 0.05], [0.07, 2.52, 0.03], [-0.05, 0.08, 2.45]]}, {"site": "La", "mean": 4.24, "tensor": [[4.4, 0.27, 0.22], [0.3, 4.21, 0], [-0.08, 0.23, 4.11]]}, {"site": "Mn", "mean": 2.7, "tensor": [[2.67, 0.17, -0.23], [-0.11, 2.74, 0.06], [0.17, 0.09, 2.68]]}, {"site": "Ta", "mean": 6.36, "tensor": [[6.41, 0.12, -0.03], [0.26, 6.3, -0.23], [0.27, 0, 6.36]]}, {"site": "O1", "mean": -2.64, "tensor": [[-3.23, 0.68, -0.47], [0.71, -2.62, -0.06], [-0.54, -0.11, -2.06]]}, {"site": "O2", "mean": -2.59, "tensor": [[-3.08, 0.86, 0.04], [0.79, -2.63, 0.31], [-0.02, 0.27, -2.06]]}, {"site": "O3", "mean": -2.69, "tensor": [[-2.44, 0.77, -0.07], [0.82, -3.51, 0.66], [-0.08, 0.68, -2.1]]}, {"site": "O4", "mean": -2.62, "tensor": [[-1.9, 0.08, 0.34], [0.13, -2.23, 0.27], [0.31, 0.31, -3.72]]}, {"site": "O5", "mean": -2.67, "tensor": [[-2.71, 0.19, 0.56], [0.19, -1.72, 0.14], [0.51, 0.09, -3.59]]}, {"site": "O6", "mean": -2.61, "tensor": [[-2.71, 0.81, -0.42], [0.83, -3.05, 0.13], [-0.48, 0.15, -2.08]]}], "infrared_active_frequencies_cm-1": [76, 85, 95, 103, 113, 115, 122, 128, 129, 134, 139, 142, 151, 152, 160, 165, 180, 185, 194, 200, 203, 203, 209, 217, 230, 242, 253, 258, 262, 263, 281, 285, 286, 299, 313, 317, 357, 364, 385, 399, 417, 419, 424, 433, 473, 509, 518, 522, 526, 533, 542, 545, 548, 550, 662, 745, 758], "permittivity_that_each_adds": [0.14, 0.01, 0.01, 0.57, 1.31, 0.22, 0.96, 0.1, 0.55, 0.3, 1.4, 0.62, 1.39, 0.95, 0.0, 0.15, 0.62, 0.11, 0.79, 2.42, 0.13, 0.23, 1.92, 0.92, 0.09, 0.01, 0.57, 0.14, 0.08, 0.62, 0.74, 0.07, 0.97, 0.43, 1.07, 1.22, 0.03, 0.13, 0.0, 0.0, 0.02, 0.01, 0.01, 0.01, 0.0, 0.02, 0.35, 0.16, 0.01, 0.08, 0.01, 0.21, 0.19, 0.02, 0.0, 0.0, 0.0], "other_optical_frequencies_cm-1": [], "highest_polar_longitudinal_frequency_cm-1": 759}, "ground_state": {"method": "r²SCAN+U", "program": "dft", "energy_above_hull_meV_per_atom": 0, "magnetic_order": "antiferromagnetic"}, "notes_on_the_results": {"notes": ["Of the 23.1 that the ions add to the mean permittivity, 2.42 comes from the vibration at 200 cm⁻¹ (kinetic energy 67% Mn and 28% O) and 1.92 from that at 209 cm⁻¹ (61% Mn and 31% O). The lowest vibration that adds 0.1 or more is at 76 cm⁻¹ (40% Ta, 31% La, 18% Sr and 11% O), and adds 0.14. The polar vibrations' mean frequency, weighted by what each adds and taken over inverse squares, is 172 cm⁻¹.", "The lowest optical vibration's kinetic energy is 40% Ta, 31% La, 18% Sr and 11% O, and the highest one's 100% O.", "For comparison, the crystal was relaxed again and calculated wholly in PBEsol, with a U of 3.9 eV on Mn. Its volume there is 1.2% smaller. Its gap on the k-mesh is then 3.03 eV. That gives a mean electronic permittivity of 4.86 and a static one of 28.3, with the lowest vibration at 74 cm⁻¹. That relaxation, and any run in PBEsol with phonons or Berry phases, count in this record's times, but not in its values."]}, "run_times": {"this_property": ["r²SCAN+U finite-difference Γ-point phonons with their ground state (40 atoms, 16 k-points, spin-polarised): 40 min on 16 vCPUs (AMD EPYC).", "r²SCAN+U single point with Berry-phase polarisation, 121 runs (40 atoms, 36 k-points, spin-polarised): 28 s to 2.9 min each on 16 vCPUs, summing to 2.0 h.", "HSE06 single point (40 atoms, 9 k-points, spin-polarised): 2.8 min on 16 vCPUs (Intel Xeon).", "HSE06 DFPT permittivity and Born charges with their ground state (40 atoms, 9 k-points, further k-points of its own for the field's response, spin-polarised): 11 min on 32 vCPUs (AMD EPYC).", "PBEsol+U single point, 2 runs (40 atoms, spin-polarised): 24 s (16 k-points) and 78 s (80 k-points) on 16 vCPUs (AMD EPYC).", "PBEsol+U relaxation (40 atoms, 16 k-points, spin-polarised, 6 steps): 41 s on 16 vCPUs (AMD EPYC).", "PBEsol+U single point with band energies, 2 runs (40 atoms, 80 k-points, spin-polarised): 2.5 min (bands at 43 k-points) and 3.4 min (bands at 107 k-points) on 16 vCPUs.", "PBEsol+U DFPT Γ-point phonons, permittivity and Born charges with their ground state (40 atoms, 16 k-points, further k-points of its own for the field's response, spin-polarised): 30 min on 16 vCPUs (Intel Xeon).", "Together these used 60 vCPU-hours."]}}